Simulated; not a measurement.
{"formula": "C8H8Br2N2O3", "space_group": "Cc", "property": "relaxed structure and formation energy", "method": {"name": "r²SCAN+rVV10", "program": "dft", "known_error": "On molecular and organic crystals with hydrogen in our tests, none with a Hubbard U, it put 14 formation energies 0.1 eV per atom below their measured enthalpies, and made volumes 5% too small, on average. Its competing phases and elements may have used any of our builds. Put on one zero, their energies agreed within 0.13 meV per atom in nine of ten, but about one magnetic run in fifty ended in another state."}, "notes": ["The hull is built from a list of measured and predicted phases of these elements, in the same method. Most of those were relaxed by a learned potential and then loosely by DFT, which in a few left the potential's cell as it was.", "The formation energy leaves out zero-point energy, which matters with so much hydrogen.", "The cohesive energy is relative to free atoms, and not to free molecules.", "An organic compound can lie far above the hull and still keep, since its bonds change only over high barriers.", "The groups are judged by their atoms' distances, and leave out bonds to metals.", "A label such as C1 counts that element's sites, in the structure's order.", "The formation energy is relative to graphite, H₂ molecules, O₂ molecules, N₂ molecules and solid Br₂.", "Our list of phases has no other structure of this formula, so none was compared.", "In a crystal of molecules, the gap in r²SCAN+rVV10 was typically 35 to 45% narrower than by G₀W₀ in our tests."], "values": {"formation_energy_eV_per_atom": -0.112, "energy_above_hull_meV_per_atom": 472, "cohesive_energy_eV_per_atom": 4.52, "band_gap_eV": 2.69, "gap_is_direct": false, "least_direct_gap_eV": 2.7, "density_g_per_cm3": 2.26, "volume_Å3_per_atom": 10.85, "magnetic_order": "none", "covalent_groups_of_non_metals_per_formula_unit": {"C8H8Br2N2O3": 1}, "dimensions_of_bonding": 0, "is_polar": true, "nearest_neighbours_Å": {"H–O": 0.98, "C–H": 1.09, "C–N": 1.15, "O–N": 1.22, "C–C": 1.45, "C–Br": 1.96}, "neighbours": {"C1": "1 H at 1.09 Å, 1 O at 1.41 Å and 2 C at 1.55 and 1.56 Å", "C2": "2 H at 1.09 Å (109° apart) and 2 C at 1.53 and 1.54 Å (C–C–C 95°)", "C3, C6 and C8": "1 H at 1.09 to 1.10 Å and 3 C at 1.45 to 1.57 Å", "C4": "1 N at 1.15 Å and 1 C at 1.45 Å (N–C–C 178°)", "C5": "1 H at 1.09 Å, 2 C at 1.52 and 1.55 Å (C–C–C 104°) and 1 Br at 1.96 Å", "C7": "2 C at 1.52 and 1.55 Å, 1 N at 1.53 Å and 1 Br at 1.96 Å", "H1, H2, H3, H4, H5, H7 and H8": "1 C at 1.09 to 1.10 Å", "H6": "1 O at 0.98 Å, facing 1 N at 1.84 Å (O–H···N 169°)", "O1 and O2": "1 N at 1.22 Å", "O3": "1 H at 0.98 Å and 1 C at 1.41 Å", "N1": "1 C at 1.15 Å", "N2": "2 O at 1.22 Å (126° apart) and 1 C at 1.53 Å", "Br1 and Br2": "1 C at 1.96 Å"}, "lowest_mixture_of_other_formulas": [{"formula": "NH4Br", "space_group": "P-43m", "share_of_atoms": 0.522, "formation_energy_eV_per_atom": -0.6, "structure_is_from": "the Materials Project"}, {"formula": "C", "share_of_atoms": 0.283}, {"formula": "CO2", "space_group": "Pa-3", "share_of_atoms": 0.196, "formation_energy_eV_per_atom": -1.384, "structure_is_from": "the Materials Project"}], "energy_above_that_mixture_meV_per_atom": 472}, "measured": ["Measured at 173 K: a = 6.652 Å, b = 16.084 Å, c = 9.825 Å and β = 91.83° (Lemmerer and Michael, Acta Crystallographica C, 2011; COD 2018180). The relaxed volume is 5.0% smaller. In the measured cell, the relaxed fractional coordinates put every atom but H within 0.11 Å of its measured place, and every H within 0.17 Å. A measured place of H is often rough, above all where it was found with X-rays, which hardly see H and put it too near the atom that it is bonded to.", "Measured: volume 11.42 Å³/atom (173 K, diffraction)."], "structure": {"cell": {"a": 6.517, "b": 15.88, "c": 9.658, "beta": 92.55}, "sites": [["C", "4a", 0, 0.0317, 0], ["C", "4a", 0.0797, 0.1489, 0.1498], ["C", "4a", 0.1235, 0.194, 0.9117], ["C", "4a", 0.1845, 0.2807, 0.8939], ["C", "4a", 0.231, 0.0552, 0.9938], ["C", "4a", 0.2375, 0.1476, 0.0365], ["C", "4a", 0.3943, 0.3195, 0.4434], ["C", "4a", 0.4024, 0.3861, 0.5568], ["H", "4a", 0.0485, 0.2111, 0.1911], ["H", "4a", 0.1215, 0.1064, 0.235], ["H", "4a", 0.1532, 0.162, 0.814], ["H", "4a", 0.2882, 0.0425, 0.8919], ["H", "4a", 0.2555, 0.3965, 0.603], ["H", "4a", 0.3421, 0.4566, 0.8741], ["H", "4a", 0.3894, 0.1731, 0.0611], ["H", "4a", 0.4764, 0.4819, 0.0759], ["O", "4a", 0.0868, 0.3653, 0.3345], ["O", "4a", 0.3327, 0.3317, 0.2015], ["O", "4a", 0.4216, 0.4915, 0.3675], ["N", "4a", 0.2372, 0.3491, 0.8774], ["N", "4a", 0.261, 0.3421, 0.3144], ["Br", "4a", 0.2629, 0.2166, 0.5087], ["Br", "4a", 0.4072, 0.0129, 0.6202]], "relaxed_in": "r²SCAN+rVV10", "before_relaxation": {"source": "a measured one from the Crystallography Open Database", "space_group": "Cc", "cell": {"a": 6.652, "b": 16.084, "c": 9.825, "beta": 91.83}, "sites": [["C", "4a", 0, 0.031, 0], ["C", "4a", 0.0768, 0.1493, 0.1421], ["C", "4a", 0.1218, 0.1921, 0.9072], ["C", "4a", 0.1823, 0.2792, 0.8915], ["C", "4a", 0.2265, 0.0549, 0.9903], ["C", "4a", 0.2327, 0.147, 0.0306], ["C", "4a", 0.3955, 0.3221, 0.4385], ["C", "4a", 0.4029, 0.3867, 0.5516], ["H", "4a", 0.0491, 0.2065, 0.174], ["H", "4a", 0.1133, 0.113, 0.2204], ["H", "4a", 0.1524, 0.1615, 0.8216], ["H", "4a", 0.2702, 0.0482, 0.8945], ["H", "4a", 0.2735, 0.3943, 0.599], ["H", "4a", 0.3584, 0.459, 0.8814], ["H", "4a", 0.3686, 0.1694, 0.0571], ["H", "4a", 0.484, 0.4857, 0.0686], ["O", "4a", 0.0985, 0.3697, 0.3308], ["O", "4a", 0.3408, 0.3368, 0.2], ["O", "4a", 0.4241, 0.4953, 0.3707], ["N", "4a", 0.2325, 0.3458, 0.878], ["N", "4a", 0.2689, 0.3456, 0.3132], ["Br", "4a", 0.2618, 0.221, 0.4999], ["Br", "4a", 0.4005, 0.0113, 0.6139]]}}, "notes_on_the_results": {"notes": ["DFT reaches this structure both by itself and after a learned potential has taken the relaxation's first steps. No distortion of lower symmetry was looked for, except any that an order of spins or orbitals brings, so the crystal may be unstable against one.", "The strongest bonds, judged by their lengths, form separate C₈H₈O₃N₂Br₂ groups, and the shortest contact between those is H–N at 1.84 Å. Between atoms other than H it is O–N at 2.81 Å.", "No moments survive from a start with parallel spins.", "The band gap is indirect, from the zone-boundary point k = (0.5, 0.5, 0) to the zone-boundary point k = (0.5, 0.5, −0.5). The least direct gap lies at the zone-boundary point k = (0.5, 0.5, −0.5). Here k is in the reciprocal axes of the conventional cell."]}, "run_times": {"relaxation_and_ground_state": ["The learned potential PET-MAD, first guess at the structure, which DFT may not use (46 atoms): 18 s on 4 vCPUs (Intel Xeon).", "r²SCAN+rVV10 single point, 2 runs (46 atoms, 24 k-points, spin-polarised): 18 s each on 16 vCPUs (AMD EPYC).", "r²SCAN+rVV10 relaxation, 3 runs (46 atoms): from 21 s (12 k-points, 9 steps) to 37 s (24 k-points, 12 steps) on 16 vCPUs (AMD EPYC), summing to 80 s.", "r²SCAN+rVV10 single point with band energies, 2 runs (46 atoms, 24 k-points): 28 s (bands at 67 k-points) and 33 s (bands at 65 k-points) on 16 vCPUs (AMD EPYC).", "Together these used 48 vCPU-minutes."]}}